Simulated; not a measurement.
{"formula": "Ga4HCl6", "space_group": "Pmn2_1", "property": "Bader charges", "method": {"name": "r²SCAN+rVV10, with Bader's analysis of the density", "program": "our DFT code", "known_error": "In our tests on over 100 crystals, our DFT code's and VASP's mean charges of an element differed by 0.01 e in the median, and by about 0.3 e at most, in perchlorates, where our DFT code's match a calculation with all the electrons."}, "notes": ["Sites are numbered by element in the order of the structure's list, and are given only where an element's atoms differ by 0.05 e or more.", "A Bader charge is not an oxidation state: in a salt it's usually smaller, and in an alloy it also counts how the atoms share the space.", "Our own script averages the atoms' charges, and gives any maximum of the density on a bond between two like atoms of a non-metal or metalloid to those atoms.", "The remaining notes are on the crystal's structure and ground state.", "The gap of a halide in r²SCAN+rVV10 is typically 25 to 35% too narrow, by our tests."], "structure": {"cell": {"a": 14.084, "b": 9.263, "c": 7.969}, "sites": [["Ga", "2a", 0, 0.015, 0], ["Ga", "2a", 0, 0.074, 0.2929], ["Ga", "2a", 0, 0.4299, 0.032], ["Ga", "2a", 0, 0.75, 0.6188], ["Ga", "4b", 0.227, 0.1749, 0.6888], ["Ga", "4b", 0.2264, 0.4044, 0.3006], ["H", "4b", 0.2197, 0.3338, 0.4755], ["Cl", "2a", 0, 0.1813, 0.7973], ["Cl", "2a", 0, 0.2983, 0.3872], ["Cl", "4b", 0.1247, 0.9709, 0.4261], ["Cl", "4b", 0.124, 0.8778, 0.9172], ["Cl", "4b", 0.1288, 0.5118, 0.7375], ["Cl", "4b", 0.1361, 0.601, 0.2663], ["Cl", "4b", 0.1914, 0.2587, 0.0888]], "relaxed_in": "r²SCAN+rVV10", "starting_structure": "a calculated one from the Materials Project"}, "values": {"mean_charges_e": {"Ga": 1.05, "H": -0.35, "Cl": -0.64}, "charges_of_unlike_sites_e": {"Ga1": 1.13, "Ga2": 1.17, "Ga3": 0.77, "Ga4": 0.79, "Ga5": 0.79, "Ga6": 1.49}, "mean_basin_volumes_Å3": {"Ga": 18.4, "H": 8.6, "Cl": 29.5}}, "ground_state": {"method": "r²SCAN+rVV10", "program": "our DFT code", "energy_above_hull_meV_per_atom": 35, "magnetic_order": "none"}, "run_times": {"this_property": ["Our DFT code, r²SCAN+rVV10 single point with Bader charges (44 atoms, 36 k-points): 44 s on 16 vCPUs (AMD EPYC)."]}}